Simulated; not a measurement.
{"formula": "NbV4Ir5", "space_group": "P4/mmm", "property": "magnetic moments under pressure", "method": {"name": "r²SCAN, from cells of slightly less and more volume with the shape and atoms relaxed, at 0 K", "program": "dft", "known_error": "In our tests of r²SCAN on three strongly magnetic metals, the net moment's fall with pressure was within 12% of the measured one in two of them, but three times too small in YFe₂, and in 29 crystals whose d ln m/d ln V was 1 or more, another meta-GGA found no magnetic order in half, and typically differed by a factor of two in the rest."}, "notes": ["The values leave out spin–orbit coupling.", "The remaining notes are on the crystal's structure and ground state.", "r²SCAN can give a metal moments that are too large, or that the real one lacks, and can choose the wrong order."], "caution": "The crystal's structure or ground state is in some doubt; see the notes after the results.", "values": {"log_moment_slope_with_log_volume": 6.52, "hydrostatic_bulk_modulus_GPa": 269}, "structure": {"cell": {"a": 2.782, "c": 18.286}, "sites": [["Nb", "1a", 0, 0, 0], ["V", "2g", 0, 0, 0.2053], ["V", "2g", 0, 0, 0.4018], ["Ir", "1d", 0.5, 0.5, 0.5], ["Ir", "2h", 0.5, 0.5, 0.112], ["Ir", "2h", 0.5, 0.5, 0.3038]], "relaxed_in": "r²SCAN", "starting_structure": "a calculated one from the Alexandria database"}, "ground_state": {"method": "r²SCAN", "program": "dft", "energy_above_hull_meV_per_atom": 50, "magnetic_order": "antiferromagnetic"}, "notes_on_the_results": {"notes": ["With 2% less and more volume (steps of 0.02 in ln V), and the shape and atoms relaxed, in the same magnetic order, the pressure changes by +5.62 and −5.15 GPa, which is a bulk modulus of 269 GPa. Each 1% of volume changes a by 0.35% and c by 0.29%.", "The integral of the spin density's size, which is 0.35 μB per atom, changes by −14.10% when squeezed and by +11.97% when stretched, so d ln m/d ln V is 6.52.", "The remaining notes are on the crystal's structure and ground state.", "In its magnetic order, a distortion shifts atoms by up to 0.03 Å, which is averaged out in the structure that is given."]}, "run_times": {"this_property": ["r²SCAN relaxation in a fixed cell, 6 runs (40 atoms, 156 k-points, spin-polarised): from 3.8 min to 11 min (both of those: 4 steps) on 16 vCPUs (Intel Xeon), summing to 46 min."]}}